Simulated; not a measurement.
{"formula": "PtSbAs", "space_group": "P2_13", "property": "band gap", "method": {"name": "HSE06, without phonons or spin–orbit coupling, but for the values that name the coupling", "program": "dft", "known_error": "In our tests on nine compounds of Pd, Pt or Ir without moments, none an oxide, fluoride or chloride, HSE06 missed the measured gap by 0.3 eV on average, either way."}, "notes": ["HSE06's band edges were sought on its k-mesh, at points where the ground state's bands lie at or near their edges, and where its own levels pointed to a narrower gap. So a place that symmetry doesn't fix is usually taken from those bands, and is only rough.", "The change that spin–orbit coupling makes to the gap is from HSE06 made self-consistent with it.", "Coordinates of k are in the reciprocal axes of the conventional cell."], "values": {"band_gap_eV": 0.35, "gap_type": "indirect", "valence_top_at": "near k = (0.36, 0, 0.34)", "conduction_bottom_at": "R", "least_direct_gap_eV": 0.78, "least_direct_gap_at": "near k = (0.21, 0, 0)", "band_gap_with_spin_orbit_eV": 0.36, "least_direct_gap_with_spin_orbit_eV": 0.8}, "structure": {"cell": {"a": 6.26}, "sites": [["Pt", "4a", 0.0088, 0.0088, 0.0088], ["Sb", "4a", 0.3801, 0.3801, 0.3801], ["As", "4a", 0.621, 0.621, 0.621]], "relaxed_in": "r²SCAN", "starting_structure": "a guess, made by putting other elements into another crystal's structure, and relaxing or resizing it with learned potentials"}, "ground_state": {"method": "r²SCAN", "program": "dft", "energy_above_hull_meV_per_atom": 19, "band_gap_eV": 0.14, "band_gap_with_spin_orbit_eV": 0.14, "magnetic_order": "none"}, "run_times": {"this_property": ["HSE06 single point with band energies, 4 runs (12 atoms): from 17 s (3×3×3 k-mesh, bands at 3 k-points) to 42 s (54 k-points, bands at 7 k-points) on 16 vCPUs (AMD EPYC), summing to 2.1 min.", "HSE06+SOC single point with band energies (12 atoms, 3×3×3 k-mesh, bands at 3 k-points): 80 s on 32 vCPUs (AMD EPYC).", "Together these used 77 vCPU-minutes."]}}